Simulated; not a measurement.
{"formula": "Ag2MnGeTe4", "space_group": "I-42m", "property": "effective masses", "method": {"name": "r²SCAN+rVV10 without spin–orbit coupling or phonons, as the bare bands' conductivity masses, averaged over each edge's carriers at 300 K", "program": "The DFT code and BoltzTraP2 26.3.1", "known_error": "We have no test on magnets, whose masses depend strongly on the functional."}, "notes": ["A carrier's mass is the harmonic mean over directions.", "The distance to the next band is the least at one k-point, among the states within 0.1 eV of the edge.", "The masses are averaged over magnetic domains.", "Spin–orbit coupling splits a degenerate valence top, and can make the holes' density-of-states mass lighter.", "The moments are held in their order, which a real crystal may have lost at 300 K. Another order, even of nearly the same energy, can halve or double a heavy mass.", "The remaining notes are on the crystal's structure and ground state.", "The ground state's band edges weren't searched for again with spin–orbit coupling, so its gap with that may be too wide. The ground state's two gaps alone don't show whether spin–orbit coupling has inverted the bands.", "r²SCAN+rVV10 can choose the wrong magnetic order, or give one to a crystal that really has none."], "caution": "Some of these results are doubtful; see the notes after them.", "values": {"electron_mass_mₑ": 0.18, "electron_masses_by_direction_mₑ": {"in the ab plane": 0.17, "along c": 0.21}, "electron_density_of_states_mass_mₑ": 0.15, "effective_density_of_conduction_states_at_300_K_per_cm3": 1.4e+18, "distance_to_the_next_conduction_band_of_its_spin_eV": 0.9, "hole_mass_mₑ": 0.79, "hole_masses_by_direction_mₑ": {"in the ab plane": 0.8, "along c": 0.77}, "hole_density_of_states_mass_mₑ": 1.7, "effective_density_of_valence_states_at_300_K_per_cm3": 5.5e+19, "distance_to_the_next_valence_band_of_its_spin_eV": 0.0}, "structure": {"cell": {"a": 6.229, "c": 12.689}, "sites": [["Ag", "4d", 0, 0.5, 0.25], ["Mn", "2a", 0, 0, 0], ["Ge", "2b", 0, 0, 0.5], ["Te", "8i", 0.241, 0.241, 0.3794]], "relaxed_in": "r²SCAN+rVV10", "starting_structure": "a calculated one from the Materials Project"}, "ground_state": {"method": "r²SCAN+rVV10", "program": "dft", "energy_above_hull_meV_per_atom": 39, "magnetic_order": "antiferromagnetic"}, "notes_on_the_results": {"notes": ["Spin–orbit coupling, which is left out, takes much of r²SCAN+rVV10's gap, so the real masses may be far from these, and even several times lighter.", "Two bands of one spin meet at the valence top.", "The gap of these bands, 0.30 eV, is well under HSE06's, 0.76, so a light band's mass is probably too light.", "The real crystal may be a metal, without these band edges.", "The magnetic cell is twice as large as the crystal's primitive cell. That folds the bands, so the next band can be the same one, brought from another wavevector.", "The remaining notes are on the crystal's structure and ground state.", "Calculated moments can open a gap as narrow as this crystal's in one that is really a metal, as r²SCAN's do in TaSe₂, though a real gap may also be wider."]}, "run_times": {"this_property": ["r²SCAN+rVV10 single point with band energies, 6 runs (16 atoms, 256 k-points, spin-polarised): from 75 s (bands at 36 k-points) to 5.6 min (bands at 320 k-points) on 16 vCPUs (AMD EPYC), summing to 19 min.", "BoltzTraP2, band interpolation and Boltzmann transport (16 atoms, 8 bands, 787 irreducible k-points): 17 s on 4 vCPUs (AMD EPYC).", "Together these used 5.1 vCPU-hours."]}}